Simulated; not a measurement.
{"formula": "(H3O)Br·H2O", "space_group": "P2_1/c", "property": "relaxed structure and formation energy", "method": {"name": "r²SCAN+rVV10", "program": "dft", "known_error": "On molecular and organic crystals with hydrogen in our tests, none with a Hubbard U, it put 14 formation energies 0.1 eV per atom below their measured enthalpies, and made volumes 5% too small, on average. Its competing phases and elements may have used any of our builds. Put on one zero, their energies agreed within 0.13 meV per atom in nine of ten, but about one magnetic run in fifty ended in another state."}, "notes": ["A learned potential took the relaxation's first steps, and DFT finished it. No distortion of lower symmetry was looked for, except any that an order of spins or orbitals brings, so the crystal may be unstable against one.", "The hull is built from a list of measured and predicted phases of these elements, in the same method. Most of those were relaxed by a learned potential and then loosely by DFT, which in a few left the potential's cell as it was.", "The formation energy leaves out zero-point energy, which matters with so much hydrogen.", "The cohesive energy is relative to free atoms, and not to free molecules.", "A label such as O1 counts that element's sites, in the structure's order.", "In a crystal of molecules, the gap in r²SCAN+rVV10 was typically 35 to 45% narrower than by G₀W₀ in our tests."], "values": {"formation_energy_eV_per_atom": -0.928, "energy_above_hull_meV_per_atom": 3, "cohesive_energy_eV_per_atom": 3.29, "band_gap_eV": 4.94, "gap_is_direct": true, "least_direct_gap_eV": 4.94, "density_g_per_cm3": 2.29, "volume_Å3_per_atom": 10.6, "magnetic_order": "none", "dimensions_of_bonding": 0, "is_polar": false, "nearest_neighbours_Å": {"O–H": 0.98, "H–Br": 2.16}, "neighbours": {"O1": "3 H (2 at 1.00 and 1 at 1.12 Å)", "O2": "3 H (2 at 0.98 and 1 at 1.29 Å)", "H1": "2 O at 1.12 and 1.29 Å (174° apart)", "H2 and H3": "1 O at 1.00 Å, facing 1 Br at 2.16 to 2.18 Å (O–H···Br 174 to 178°)", "H4 and H5": "1 O at 0.98 Å, facing 1 Br at 2.28 to 2.31 Å (O–H···Br 166 to 171°)", "Br": "2 H at 2.16 and 2.18 Å (129° apart)"}, "lowest_mixture_of_other_formulas": [{"formula": "(H3O)Br·2H2O", "space_group": "Cc", "share_of_atoms": 0.688, "formation_energy_eV_per_atom": -0.978, "structure_is_from": "the Materials Project"}, {"formula": "(H3O)Br", "space_group": "R3m", "share_of_atoms": 0.312, "formation_energy_eV_per_atom": -0.827, "structure_is_from": "the Materials Project"}], "energy_above_that_mixture_meV_per_atom": 3}, "measured": ["Measured: density 2.204 g/cm³ (single crystal, 83 K, X-ray density, X-ray diffraction).", "Measured: density 2.11 g/cm³ (solid, 258 K)."], "structure": {"cell": {"a": 4.067, "b": 12.213, "c": 6.961, "beta": 101.17}, "sites": [["O", "4e", 0.0895, 0.1198, 0.0368], ["O", "4e", 0.1516, 0.5551, 0.1944], ["H", "4e", 0.0342, 0.5928, 0.3413], ["H", "4e", 0.0823, 0.6419, 0.5795], ["H", "4e", 0.2337, 0.185, 0.0773], ["H", "4e", 0.2365, 0.6018, 0.1006], ["H", "4e", 0.2632, 0.0162, 0.6966], ["Br", "4e", 0.4493, 0.6721, 0.8421]], "relaxed_in": "r²SCAN+rVV10", "before_relaxation": {"source": "a calculated one from the Materials Project", "space_group": "P2_1/c", "cell": {"a": 4.142, "b": 12.36, "c": 6.958, "beta": 100.81}, "sites": [["O", "4e", 0.0599, 0.1243, 0.0387], ["O", "4e", 0.1662, 0.5568, 0.1916], ["H", "4e", 0.0594, 0.5949, 0.3352], ["H", "4e", 0.1082, 0.6442, 0.5781], ["H", "4e", 0.2024, 0.1885, 0.0766], ["H", "4e", 0.2557, 0.6025, 0.0986], ["H", "4e", 0.2657, 0.0155, 0.6934], ["Br", "4e", 0.4714, 0.6711, 0.8435]]}}, "notes_on_the_results": {"notes": ["The strongest bonds, judged by their lengths, form separate H₅O₂ groups and single Br atoms, and the shortest contact between those is H–Br at 2.16 Å. Between atoms other than H it is O–O at 3.04 Å.", "The formation energy is relative to O₂ molecules, H₂ molecules and solid Br₂.", "Another structure of this formula, one from the Materials Project in space group P1, is level with the crystal, and has nearly the same volume.", "The relaxed crystal is itself among the listed phases, one from the Materials Project, and the Materials Project or the COD lists a sample in its space group.", "No moments survive from a start with parallel spins.", "The band gap is direct, at Γ."]}, "run_times": {"relaxation_and_ground_state": ["The learned potential PET-MAD, first guess at the structure, which DFT may not use (32 atoms): 14 s on 4 vCPUs (Intel Xeon).", "r²SCAN+rVV10 single point (32 atoms, 36 k-points, spin-polarised): 8 s on 16 vCPUs (AMD EPYC).", "r²SCAN+rVV10 relaxation, 2 runs (32 atoms): 12 s (135 k-points, 2 steps) and 20 s (36 k-points, 12 steps) on 16 vCPUs (AMD EPYC).", "r²SCAN+rVV10 single point with band energies, 3 runs (32 atoms, 36 k-points): from 6 s (bands at 11 k-points) to 13 s (bands at 82 k-points) on 16 vCPUs (AMD EPYC), summing to 26 s.", "Together these used 19 vCPU-minutes."]}}